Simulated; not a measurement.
{"formula": "BaEr2CuO5", "space_group": "Pnma", "property": "refractive index and optical absorption", "method": {"name": "r²SCAN by independent particles, moved to HSE06's gap, without excitons, local fields, phonons or spin–orbit coupling", "program": "our DFT code", "known_error": "We have no test on magnets or with 4f electrons held in the core, and in our tests on 54 other crystals with direct gaps over 1.2 eV, it missed the refractive index measured below the gap by 3% on average."}, "notes": ["The onsets share the error of HSE06's gap. In our tests on nine magnetic oxides of copper, HSE06's gap was always wider than the measured one, by 1.4 eV on average.", "The remaining notes are on the crystal's structure and ground state.", "Er is calculated as trivalent, with its 4f electrons held in the core, so their moment and levels are left out. Its PAW file is pslibrary's, regenerated with an added f projector that was set by agreement with VASP.", "r²SCAN can choose the wrong magnetic order, or give one to a crystal that really has none."], "caution": "Some of these results are doubtful; see the notes after them.", "structure": {"cell": {"a": 12.057, "b": 5.615, "c": 7.076}, "sites": [["Ba", "4c", 0.0953, 0.25, 0.07], ["Er", "4c", 0.2122, 0.25, 0.6158], ["Er", "4c", 0.4258, 0.25, 0.8977], ["Cu", "4c", 0.3392, 0.25, 0.2842], ["O", "4c", 0.399, 0.25, 0.584], ["O", "8d", 0.0677, -0.0055, 0.6632], ["O", "8d", 0.2276, 0.0036, 0.3573]], "relaxed_in": "r²SCAN", "starting_structure": "a measured one from the Crystallography Open Database"}, "values": {"refractive_index_at_long_wavelengths": 2.0, "electronic_permittivity": 3.99, "refractive_index_at_589_nm": 2.04, "refractive_index_at_589_nm_by_polarisation": {"along a": 2.08, "along b": 2.07, "along c": 1.98}, "birefringence_at_long_wavelengths": 0.081, "birefringence_at_589_nm": 0.104, "abbe_number": 27, "onset_of_direct_absorption_at_1_per_μm_eV": 3.77, "onset_above_band_gap_eV": 0.02, "onset_of_direct_absorption_at_10_per_μm_eV": 3.82, "direct_absorption_at_589_nm_per_μm": 0, "efficiency_of_an_ideal_solar_cell_0.5_μm_thick_by_direct_absorption_percent": 0.3}, "ground_state": {"method": "r²SCAN", "program": "our DFT code", "energy_above_hull_meV_per_atom": 0, "magnetic_order_without_4f_moments": "antiferromagnetic"}, "notes_on_the_results": {"notes": ["Every transition is moved up by 2.17 eV, which makes the least direct gap 3.76 eV, as in HSE06. That is also its band gap.", "The transition across r²SCAN's least direct gap is forbidden or nearly so: its Kane energy 2|p|²/m is under 0.01 eV. No transition at that point up to 3.0 eV higher has a mean Kane energy of 1 eV. But absorption is strong just above that gap, so the transition across the least direct gap doesn't describe the edge.", "Some polarisation reaches 1 per μm at 3.76 eV, and at 3.85 eV all of them do, a spread of 0.08 eV. By axis, it is first reached at 3.78 eV along a, 3.76 eV along b and 3.84 eV along c.", "Up to 11 eV, the mean ε₂, smoothed by 0.1 eV, has peaks of 2.7 at 3.9 eV and 1.0 at 5.2 eV.", "The shift exceeds the gap that it corrects, so the strength of the absorption near the edge is uncertain. Where that absorption is strong, the index is uncertain too, even at long wavelengths. In a magnet one shift for all transitions is crude, and those within an ion's own shell, which colour many such crystals, are missing. The 4f electrons of Er are held in the core, so every transition from or to them is missing, and the real crystal can absorb light below these onsets.", "The order of its spins splits polarisations that the given structure makes alike, so the spread of the onsets is unsure, and the birefringence may owe something to that order.", "The remaining notes are on the crystal's structure and ground state.", "Without a U, the gap in r²SCAN of a compound with moments on an open d shell can be several times too narrow."]}, "run_times": {"this_property": ["Our DFT code, HSE06 single point with band energies (72 atoms, 4 k-points, bands at 6 k-points, spin-polarised): 37 min on 32 vCPUs (Intel Xeon).", "Our DFT code, r²SCAN single point with independent-particle optics (72 atoms, 48 k-points, 651 bands, k·p interpolation between the k-points, spin-polarised): 11 min on 16 vCPUs (AMD EPYC).", "Our DFT code, r²SCAN single point with independent-particle optics (72 atoms, 48 k-points, 1 k-point for the optics, 220 empty bands, spin-polarised): 5.0 min on 16 vCPUs (AMD EPYC).", "Together these used 24 vCPU-hours."]}}